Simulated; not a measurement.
{"step": "CH3I* → CH3* + I*", "face": "ZrSi₂(021)", "about": "Part of a network of reactions for the thermal atomic layer deposition of ZrSi2 on itself. The slab was cut from the crystal at rev-vdW-DF2's lattice (a = 3.698, b = 14.789, c = 3.674 Å), and is 8.9 Å thick, with its lowest 56% of atoms held and Si outermost. In rev-vdW-DF2 it had the lowest surface energy, by only 2.8%, of 36 endings of 9 low-index faces that aren't polar, each in its smallest cell, at chemical potentials midway between those of the film's equilibria with its two neighbouring solids. In rev-vdW-DF2's tests of this slab with Cl, CO and an adatom, a finer k-mesh than the energies' moved an energy of adsorption by up to 0.02 eV (1.3%), a wider cell (where the site was the same) by 0.03 eV (2.3%), and more held layers by 0.10 eV (7.1%), where the percentages are of those energies' mean size. By rev-vdW-DF2's static energies this ending would take up more Si even at the film's Si-poor limit, so a lone fragment here binds to a face that would probably be partly covered.", "method": "Plane-wave PAW DFT in our DFT code. rev-vdW-DF2 made the structures and vibrations, from starts that learned potentials proposed, and r²SCAN+rVV10, optB88-vdW and RPBE are single points on those structures. optB88-vdW is close kin to rev-vdW-DF2, so their agreement shows little, and RPBE has no dispersion, so it binds large fragments too weakly. A star marks what is adsorbed. Each fragment is alone in its cell on a clean face, where a film that grows is crowded and rough. Energies are electronic, with no zero-point energy unless they say so. The slab is Zr18Si36, with its lowest 30 atoms held, in a cell of 0.92 nm² by 27.5 Å, with a dipole correction. Its k-mesh is 2×2 shifted for structures and 3×3 for energies, which are extrapolated from a Gaussian smearing of 0.2 eV. Each energy had a search for lower electronic states. rev-vdW-DF2's also tested for a magnet, and the other methods have spin only where it found one. Wavenumbers are with the slab held still, so by the reduced mass the stretch of a bond to one of its atoms is too low, by up to about half where that atom is much the lighter. Reactants and products are each at their lowest found, and apart, from runs that aren't among those timed here. Free molecules and solids were relaxed in rev-vdW-DF2 too, in cells and meshes of their own, and each method has one cutoff for them and the slab. Atoms count as bonded within 1.22 times the sum of their covalent radii plus 0.1 Å, and hollows of different stacking aren't told apart.", "search": "The learned potential PET-MAD began 18 scans and 40 guesses with the bonds half made, and refined the lowest, which it also tried at 24 other places. Another learned potential climbed from 32 copies of the lowest tops. DFT tried 3 of the lowest paths, and a lower one may exist. Moves between sites and conformers are taken to be faster than the step. One calculator jumped between all these structures, which is the likely cause of any warning on its trajectory's energy.", "known_errors": ["Against 15 barriers of small molecules on Ru, Rh, Ir and NiAl, derived from measurements (three are those of functionals that match molecular beams, one of them RPBE), the mean absolute error was 0.41 eV (46% of the mean size) in rev-vdW-DF2, 0.50 (55%) in r²SCAN+rVV10, 0.35 (39%) in optB88-vdW and 0.16 (18%) in RPBE. On average rev-vdW-DF2 put the 7 from the gas 0.56 eV (77%) too low, the 5 splittings on the surface 0.29 eV (31%) too low and the 3 recombinations 0.28 eV (22%) too high. In rev-vdW-DF2, 29 differences between them of over 0.2 eV (0.87 on average) were 58% off, and 86% had the right sign. So rev-vdW-DF2 missed our pass mark (0.2 eV and 25%, with differences under 50% off and 85% right in sign). RPBE met it. Trends between faces are barely tested. No measured case had a halogen, a precursor or a large ligand, or was on Mo or a silicide.", "A random 162 steps were searched again on PET-MAD alone, about three times as hard and from another seed. In rev-vdW-DF2 its top was over 0.1 eV lower (about 14% of a typical barrier) in 24, and that much higher in 11. Only 10 of the lower ones were converged saddles that lead to the products, and those were at most 0.5 eV lower.", "As a test of the program alone, VASP made r²SCAN+rVV10 single points on the same structures for 1099 steps of smaller fragments without spin. Its barriers differed from our DFT code's by a mean 0.004 eV (0.6% of their mean size), and by at most 0.03."], "outcome": "The top is a saddle that was converged on DFT's forces, with a negative curvature along its mode. DFT relaxations from its two sides gave the structures before and after it. Those could stop at 0.05 eV/Å, so either may be a shelf and no true minimum.", "top_above_the_reactants_eV": {"rev-vdW-DF2": 0.66, "r²SCAN+rVV10": 0.78, "optB88-vdW": 0.7, "RPBE": 0.9, "range": "0.24 eV, 32% of their mean size (0.12 eV without RPBE)"}, "top_above_the_free_molecule_eV": {"rev-vdW-DF2": -0.08, "r²SCAN+rVV10": 0.03, "optB88-vdW": -0.06, "RPBE": 0.79, "range": "0.87 eV, 362% of their mean size (0.11 eV without RPBE)", "signs": "differ, but only by RPBE's"}, "reaction_energy_eV": {"rev-vdW-DF2": -2.17, "r²SCAN+rVV10": -2.45, "optB88-vdW": -2.12, "RPBE": -1.93, "range": "0.52 eV, 24% of their mean size (0.33 eV without RPBE)", "signs": "agree"}, "rates": {"about": "By transition-state theory, at kT/h over the highest in free energy of the top and the two sides, with no tunnelling, diffusion or count of equivalent paths. Where two fragments meet, a constant is per site, and is to be multiplied by both coverages. The adsorbate's atoms vibrate harmonically on a rigid slab, with imaginary modes and those under 50 cm⁻¹ raised to that, which understates the entropy of what is loosely bound.", "°C": [200, 300, 400], "forward": {"rev-vdW-DF2_zero_point_change_to_the_top_eV": -0.08, "rev-vdW-DF2_prefactor_over_the_top_at_300_°C_per_s": "3.4e+12", "log10_rate_constant_per_s": {"rev-vdW-DF2": [6.3, 7.4, 8.2], "r²SCAN+rVV10": [5.0, 6.4, 7.3], "optB88-vdW": [5.9, 7.1, 7.9], "RPBE": [3.7, 5.3, 6.4], "range": [2.6, 2.1, 1.8], "range_without_RPBE": [1.3, 1.0, 0.9]}}, "backward": {"rev-vdW-DF2_zero_point_change_to_the_top_eV": -0.06, "rev-vdW-DF2_prefactor_over_the_top_at_300_°C_per_s": "2.3e+13", "log10_rate_constant_per_s": {"rev-vdW-DF2": [-16.2, -11.0, -7.3], "r²SCAN+rVV10": [-20.4, -14.5, -10.3], "optB88-vdW": [-16.1, -10.9, -7.2], "RPBE": [-16.2, -11.0, -7.3], "range": [4.3, 3.6, 3.1], "range_without_RPBE": [4.3, 3.6, 3.1]}}, "from_the_gas": {"about": "Of an ideal gas that is trapped at every collision, and then either leaves or takes this step, on 15 sites a nm².", "collisions_per_site_and_s_at_10_Pa": [6800.0, 6200.0, 5700.0], "log10_chance_per_collision": {"rev-vdW-DF2": [-1.8, -1.8, -1.8], "r²SCAN+rVV10": [-3.0, -2.8, -2.6], "optB88-vdW": [-2.0, -2.0, -2.0], "RPBE": [-11.0, -9.4, -8.3], "range": [9.2, 7.6, 6.5], "range_without_RPBE": [1.2, 1.0, 0.8]}}}, "in_rev-vdW-DF2": {"apart": {"CH3I*": "I to 1 Si and 1 Zr", "CH3*": "C to 1 Si and 1 Zr; H to 1 Zr", "I*": "I to 1 Si and 1 Zr"}, "along_the_path": {"before": {"eV_against_the_top_on_the_structures_mesh": -0.5, "parting_C1–I5_Å": 2.26, "bonded": "I to 1 Si and 2 Zr"}, "top": {"eV_against_the_top_on_the_structures_mesh": 0.0, "parting_C1–I5_Å": 2.78, "bonded": "I to 1 Si and 2 Zr"}, "after": {"eV_against_the_top_on_the_structures_mesh": -2.11, "parting_C1–I5_Å": 3.51, "bonded": "C to 1 Si; I to 1 Si and 2 Zr"}}, "at_the_top": {"bonds_to_the_slab_Å": {"I5–Si(s)": [2.74], "I5–Zr(s)": [2.96, 3.05]}, "own_bonds_Å": {"C1–H2": 1.09, "C1–H3": 1.09, "C1–H4": 1.09}, "bader_charge_e": -0.44, "bader_charges_e": {"C1": -0.22, "H2": 0.03, "H3": 0.02, "H4": -0.0, "I5": -0.26}, "work_function_eV": {"clean": 4.95, "with_it": 4.56}, "d_band_centre_of_the_bonded_atoms_when_clean_eV": 1.31, "largest_move_of_a_slab_atom_Å": 0.32, "wavenumbers_cm-1": "274i 52 81 93 110 118 186 452 518 911 1357 1370 2961 3086 3114", "structure_Å": "C1 0.00 0.00 2.14; H2 -0.68 -0.69 2.64; H3 0.34 0.85 2.75; H4 0.83 -0.50 1.63; I5 -1.98 1.77 1.30; Zr(s) -1.14 3.54 -1.03; Zr(s) -3.21 0.49 -1.07; Si(s) -3.95 3.22 0.06"}}, "notes": ["No barrier was sought between the gas and its adsorbed state."], "run_times": ["a search for a fragment's poses with the learned potential PET-MAD (59 atoms): 116 s on 16 vCPUs (AMD EPYC).", "a search for a step's saddles with the learned potential PET-MAD (59 atoms): 879 s on 16 vCPUs (AMD EPYC).", "rev-vdW-DF2 search for a saddle and its ends in our DFT code, with the learned potential PET-MAD choosing the steps, 2 runs (59 atoms): 461 to 2,000 s each on 16 vCPUs (AMD EPYC, Intel Xeon).", "rev-vdW-DF2 relaxation of a slab in our DFT code (54 atoms): 18 s on 16 vCPUs (AMD EPYC).", "rev-vdW-DF2 single point on a slab in our DFT code, with a search for lower electronic states, 3 runs (54 to 59 atoms): 10 to 330 s each on 16 vCPUs (AMD EPYC, Intel Xeon).", "r²SCAN+rVV10 single point on a slab in our DFT code, with a search for lower electronic states, 2 runs (54 to 59 atoms): 144 to 227 s each on 16 vCPUs (Intel Xeon).", "optB88-vdW single point on a slab in our DFT code, with a search for lower electronic states, 2 runs (54 to 59 atoms): 25 to 75 s each on 16 vCPUs (AMD EPYC, Intel Xeon).", "RPBE single point on a slab in our DFT code, with a search for lower electronic states, 2 runs (54 to 59 atoms): 23 to 42 s each on 16 vCPUs (AMD EPYC, Intel Xeon).", "searches for saddles and their ends with a learned potential, and not DFT (59 atoms): 52 s on one shared H100.", "rev-vdW-DF2 force constants of an adsorbate by finite differences in our DFT code (59 atoms): 435 s on 16 vCPUs (Intel Xeon)."]}